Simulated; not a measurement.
{"formula": "Y3O4Br", "space_group": "Cmcm", "property": "point defect", "of": {"defect": "Mg on Y's site", "site": ["Y", "4c", 0, 0.3819, 0.25]}, "method": {"name": "r²SCAN supercell at one k-point, searched from several starting structures in PBEsol, corrected for its size, and set against HSE06's band edges", "program": "VASP 6.6.1, with our DFT code for the band edges and the permittivity, and pydefect 0.10.1 for the correction", "known_error": "Twenty-four acceptors' levels were 0.26 eV from measured ones on average, and mostly too deep; formation energies were 0.5 eV off for Schottky and Frenkel pairs, nearly all in halides, and a like calculation of neutral oxygen vacancies was 0.8 eV off."}, "notes": ["The remaining notes are on the crystal's structure and ground state.", "The gap in r²SCAN is typically 20 to 30% too narrow, by our tests."], "caution": "Some of these results are doubtful; see the notes after them.", "structure": {"cell": {"a": 4.064, "b": 11.721, "c": 11.616}, "sites": [["Y", "4c", 0, 0.3819, 0.25], ["Y", "8f", 0, 0.3141, 0.603], ["O", "4c", 0, 0.5666, 0.25], ["O", "4c", 0, 0.809, 0.25], ["O", "8f", 0, 0.27, 0.0896], ["Br", "4a", 0, 0, 0]], "relaxed_in": "r²SCAN", "starting_structure": "a calculated one from the Materials Project"}, "values": {"host_band_gap_eV": 5.77, "stable_charges": [0, -1], "transition_levels": [{"charges": "0/-1", "above_valence_band_eV": 1.14, "below_conduction_band_eV": 4.64}], "formation_energy_with_fermi_level_at_valence_band_top_eV": {"+1": 2.95, "0": 2.8, "-1": 3.94}, "formation_energy_with_fermi_level_in_mid_gap_eV": 1.05, "growth_for_these_energies": {"favours_the_defect": "most", "chemical_potentials_from_elements_at_0_K_eV": {"Mg": -3.81, "Y": -6.48}, "in_equilibrium_with": ["Br₂ gas at 1000 K and 1 bar", "solid YOBr from the Materials Project", "solid MgO from the Materials Project"]}, "unpaired_electrons": {"0": 1, "-1": 0}, "capture_of_a_carrier": {"charge_before": 0, "captures": "electron", "zero_phonon_line_eV": 4.64, "relaxation_energy_eV": 1.2, "mean_phonon_energy_meV": 41, "huang_rhys_factor": 29.0, "classical_barrier_to_nonradiative_capture_eV": 2.47, "emission_peak_if_radiative_eV": 3.44, "emission_width_at_300_K_eV": 0.64}}, "ground_state": {"method": "r²SCAN", "program": "our DFT code", "energy_above_hull_meV_per_atom": 0, "magnetic_order": "none"}, "notes_on_the_results": {"notes": ["Charges from +1 to −1 were calculated, in a supercell of 80 atoms whose images lie 11.6 Å apart. There, at one mean-value k-point, away from Γ, VASP relaxed ten defect structures with PBEsol, and then, with r²SCAN, the best at each charge that the defect held. A relaxation stops, often at its first step in the second functional, once it is predicted to gain under 4 meV more in the first or 8 meV in the second, and that gain is counted. One that runs out of steps may have up to 50 meV left. The size correction (after Kumagai and Oba) uses a static permittivity of 9.4 to 15.0 by axis. Of two sites it is on the one that is lowest at a charge of −1, by 0.02 eV in PBEsol. Its other charges were started only there, and on another site its levels may differ.", "Aligned by the mean electrostatic potential, HSE06's valence-band top lies 0.73 eV below r²SCAN's, and its conduction-band bottom 0.09 eV above r²SCAN's, whose gap is 4.95 eV with the supercell's settings. Unless it is said below, a deep level stays put while those edges move, so its depth changes by that edge's shift.", "No positive state was found to be stable in the gap (though the crossing (+1/0) lies only 0.15 eV inside the valence band).", "At a charge of −1, it has 5 O at 2.07 to 2.25 Å, where Y had 5 O at 2.17 to 2.28 Å. At a charge of 0, with one unpaired electron and 84% of the atoms' spin on one O, it has 5 O at 2.03 to 2.13 Å, where Y had 5 O at 2.17 to 2.28 Å, and lies 0.3 Å off the site.", "At a charge of +1 it or the atoms near it can rearrange, but the best such structure that was found misses being stable by 0.15 eV where it comes nearest: it has 4 O at 1.99 to 2.02 Å, where Y had 5 O at 2.17 to 2.28 Å (of which 1 O is now 3.65 Å away), and lies 0.7 Å off the site, and one O atom has moved 0.8 Å away from the defect's site, and two O have formed a bond of 1.53 Å.", "At a charge of 0 the defect can capture an electron from the conduction-band bottom, which frees 4.64 eV. The atoms then move, by 2.9 amu^½ Å in mass-weighted distance, and give 1.20 eV to phonons, so the emission peaks at 3.44 eV. Of that relaxation, 0.32 eV is the correction for the cell's size, mostly for the ions' polarisation beyond it. The motion and its forces are only those within the cell. By the forces that set off that motion, the phonons' mean energy is 41 meV, and so the Huang–Rhys factor is 29. That makes the band 0.52 eV wide at half its height in the cold, and 0.64 eV at 300 K. The two states' parabolas cross 2.5 eV up, which is the classical barrier to capture without light. Any error in HSE06's gap passes into these energies. Stiff modes rule the phonons' mean energy, so the Huang–Rhys factor is a lower bound. In our tests in GaN, this method's emission peaks were 0.15 to 0.9 eV too low.", "Br₂ and O₂ are taken as no richer than at 1000 K and 1 bar, and all else is at 0 K. With the Fermi level less than 1.84 eV below the conduction-band bottom its energy is below zero, so it would form until it had pushed the Fermi level back.", "Only the nearest neighbours are listed, so longer bonds may be left out. HSE06 often makes so wide a gap too narrow, by a few tenths of an eV or, in the widest, by over 2 eV, so levels may lie further from one edge or both than is given, and one just inside the true gap may be missed. The edges' error also passes into the formation energies of charged states, and of those with a shallow or localised carrier."]}, "run_times": {"this_property": ["Our DFT code, r²SCAN single point (16 atoms, 40 k-points): 7 s on 4 vCPUs (Intel Xeon 6975P-C).", "Our DFT code, HSE06 single point with band energies (16 atoms, 24 k-points, bands at 1 k-point): 62 s on 16 vCPUs (AMD EPYC).", "Our DFT code, r²SCAN single point with band energies (16 atoms, 96 k-points, bands at 4 k-points): 12 s on 4 vCPUs (AMD EPYC).", "Our DFT code, r²SCAN DFPT Γ-point phonons, permittivity and Born charges with their ground state (16 atoms, 40 k-points, further k-points of its own for the field's response): 46 s on 16 vCPUs (AMD EPYC).", "pydefect, finite-size charge corrections, 11 runs: 2 to 3 s each on 4 vCPUs (AMD EPYC), summing to 31 s.", "Its runs, timed or not, include those on the perfect crystal, and any on an element, but not those behind its hull of competing phases."]}}